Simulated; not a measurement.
{"formula": "La3PSe6", "space_group": "Cmc2_1", "property": "effective masses", "method": {"name": "r²SCAN+rVV10 without spin–orbit coupling or phonons, as the bare bands' conductivity masses, averaged over each edge's carriers at 300 K", "program": "The DFT code and BoltzTraP2 26.3.1", "known_error": "In our tests against HSE06 with spin–orbit coupling, r²SCAN's mean masses were 8% off for the electrons of 12 semiconductors and 13% off for the holes of nine, which were mostly too light."}, "notes": ["A carrier's mass is the harmonic mean over directions.", "The distance to the next band is the least at one k-point, among the states within 0.1 eV of the edge.", "Coordinates of k are in the reciprocal axes of the conventional cell.", "The remaining notes are on the crystal's structure and ground state.", "The gap in r²SCAN+rVV10 is typically 20 to 30% too narrow, by our tests."], "structure": {"cell": {"a": 11.411, "b": 14.042, "c": 7.535}, "sites": [["La", "4a", 0, 0.1045, 0], ["La", "8b", 0.1868, 0.3999, 0.0688], ["P", "4a", 0, 0.3186, 0.6541], ["Se", "4a", 0, 0.2813, 0.2193], ["Se", "4a", 0, 0.4698, 0.794], ["Se", "8b", 0.161, 0.0228, 0.2853], ["Se", "8b", 0.1595, 0.2454, 0.7796]], "relaxed_in": "r²SCAN+rVV10", "starting_structure": "a calculated one from the Alexandria database"}, "values": {"electron_mass_mₑ": 2.2, "electron_masses_by_direction_mₑ": {"along a": 1.4, "along c": 2.3, "along b": 4.5}, "electron_density_of_states_mass_mₑ": 3.7, "effective_density_of_conduction_states_at_300_K_per_cm3": 1.8e+20, "conduction_bottom_at": "Γ", "distance_to_the_next_conduction_band_eV": 0.0, "hole_mass_mₑ": 1.2, "hole_masses_by_direction_mₑ": {"along c": 0.54, "along a": 2.2, "along b": 3.4}, "hole_density_of_states_mass_mₑ": 2.2, "effective_density_of_valence_states_at_300_K_per_cm3": 8.3e+19, "valence_top_at": "near k = (0, 0, 0.28)", "distance_to_the_next_valence_band_eV": 0.22}, "ground_state": {"method": "r²SCAN+rVV10", "program": "dft", "energy_above_hull_meV_per_atom": 133, "magnetic_order": "none"}, "run_times": {"this_property": ["r²SCAN+rVV10 single point with band energies, 6 runs (20 atoms, 3×3×3 k-mesh): from 31 s (bands at 24 k-points) to 2.7 min (bands at 251 k-points) on 16 vCPUs, summing to 11 min.", "r²SCAN+rVV10 single point with band energies (20 atoms, 3×3×3 k-mesh, bands at 1 k-point): 15 s on 4 vCPUs (AMD EPYC).", "BoltzTraP2, band interpolation and Boltzmann transport (20 atoms, 8 bands, 494 irreducible k-points): 10 s on 4 vCPUs (AMD EPYC).", "Together these used 3.0 vCPU-hours."]}}